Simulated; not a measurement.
{"formula": "Zr3CoAl3Sn2", "space_group": "P-62m", "property": "magnetic ground state among collinear orders", "method": {"name": "r²SCAN", "program": "dft", "known_error": "On metals of V to Ni other than oxides and halides in our tests, it told rightly whether a magnet has a net moment or is an antiferromagnet in 82 of 96, made strong magnets' net moments 14% too large on average, and gave moments to 13 of 22 that have no magnetic order. Its competing phases and elements may have used any of our builds. Put on one zero, their energies agreed within 0.13 meV per atom in nine of ten, but about one magnetic run in fifty ended in another state."}, "notes": ["The moments are spins alone, and a site's is that within a sphere whose radius is about 0.4 of its atom's shortest bond.", "The values with spin–orbit coupling rest on a further run, with no atom moved and the spins started along c. All the others leave it out.", "Moments that are too large can reverse the polarisation's sign, as they do in iron.", "r²SCAN puts the magnetic metals Cr, Fe and Co too low in energy beside many of their compounds, so one that has been made can seem unstable, most of all where that element is among its competing phases.", "In our tests r²SCAN made most magnetic metals' net moments too large, a few by over half. A weak moment can be several times too large, and even a large one may not be real."], "caution": "Some of these results are doubtful; see the notes after them.", "structure": {"cell": {"a": 7.021, "c": 3.997}, "sites": [["Zr", "3f", 0.3693, 0, 0], ["Co", "1a", 0, 0, 0], ["Al", "3g", 0.7763, 0, 0.5], ["Sn", "2d", "1/3", "2/3", 0.5]], "relaxed_in": "r²SCAN", "starting_structure": "a calculated one from the Alexandria database"}, "values": {"magnetic_order": "ferromagnetic", "kind_of_order_is_decided_in_this_method": true, "net_moment_μB_per_formula_unit": 1.56, "magnetisation_T": 0.11, "site_moments_μB": {"Zr": 0.06, "Co": 1.11}, "spin_polarisation_at_fermi_level_percent": -15, "with_spin_orbit": {"sizes_of_spin_moments_μB": {"Co": 1.07}, "net_spin_moment_μB_per_formula_unit": 1.47}, "without_it_on_the_same_k_points": {"sizes_of_spin_moments_μB": {"Co": 1.08}, "net_spin_moment_μB_per_formula_unit": 1.48}, "list_of_orders": [{"order": "parallel spins", "energy_meV_per_magnetic_atom": 0}, {"order": "spins opposed in none of the Co–Co pairs at 4.00 Å and 2/3 at 7.02 Å", "energy_meV_per_magnetic_atom": 9.2}, {"order": "spins opposed in half of the Co–Co pairs at 4.00 Å and none at 7.02 Å", "energy_meV_per_magnetic_atom": 89}, {"order": "no moments", "energy_meV_per_magnetic_atom": 187}]}, "ground_state": {"method": "r²SCAN", "program": "dft", "energy_above_hull_meV_per_atom": 78}, "notes_on_the_results": {"notes": ["By their coarse meshes of k-points, the list's energies can be several meV off.", "The polarisation is averaged over about 0.1 eV, and is negative since it favours the minority spin.", "This is the lowest state found from six collinear starts. The list's distances and energies, per Co, are from rougher runs with fewer k-points, on the structure relaxed from parallel spins. With the two compared states relaxed and with the full k-points, the best other state lies 12.7 meV per Co higher."]}}